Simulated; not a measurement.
{"formula": "CaPt2Ga4", "space_group": "Pnma", "property": "relaxed structure and formation energy", "method": {"name": "r²SCAN", "program": "our DFT code", "known_error": "On alloys and other crystals with few anions or none in our tests, it missed measured formation enthalpies by 0.05 eV per atom and volumes by 1.5% on average. Its competing phases and elements may have used any of our builds. Put on one zero, their energies agreed within 0.13 meV per atom in nine of ten, but about one magnetic run in fifty ended in another state."}, "notes": ["A learned potential took the relaxation's first steps, and DFT finished it. No distortion of lower symmetry was looked for, except any that an order of spins or orbitals brings, so the crystal may be unstable against one.", "The values with spin–orbit coupling rest on a further run, with no atom moved. All the others leave it out. In our tests on six compounds, our DFT code and VASP differed by 0.01 eV per atom on average in the coupling's effect on the formation energy.", "The hull is built from a list of measured and predicted phases of these elements, in the same method. Most of those were relaxed by a learned potential and then loosely by DFT, which in a few left the potential's cell as it was.", "In our tests the cohesive energies of 22 transition metals missed by 0.4 eV per atom on average, and a compound carries its elements' errors in proportion.", "The states at the Fermi level are averaged over about 0.1 eV.", "A label such as Pt1 counts that element's sites, in the structure's order.", "The formation energy is relative to fcc Ca, fcc Pt and α-Ga.", "Our list of phases has no other structure of this formula, so none was compared."], "values": {"formation_energy_eV_per_atom": -0.768, "energy_above_hull_meV_per_atom": 10, "cohesive_energy_eV_per_atom": 4.31, "band_gap_eV": 0.0, "states_at_fermi_level_per_eV_per_atom": 0.37, "unenhanced_sommerfeld_coefficient_mJ_per_K2_per_mol_of_atoms": 0.87, "density_g_per_cm3": 9.61, "volume_Å3_per_atom": 17.5, "magnetic_order": "none", "formation_energy_with_spin_orbit_eV_per_atom": -0.756, "band_gap_with_spin_orbit_eV": 0.0, "states_at_fermi_level_with_spin_orbit_per_eV_per_atom": 0.37, "dimensions_of_bonding": 3, "is_polar": false, "nearest_neighbours_Å": {"Pt–Ga": 2.53, "Ca–Ga": 3.0}, "neighbours": {"Ca": "10 Ga at 3.00 to 3.29 Å and 6 Pt (2 at 3.21, 2 at 3.27 and 2 at 3.49 Å)", "Pt1": "7 Ga at 2.53 to 2.61 Å and 3 Ca (2 at 3.27 and 1 at 3.49 Å)", "Pt2": "7 Ga at 2.54 to 2.69 Å and 3 Ca (2 at 3.21 and 1 at 3.49 Å)", "Ga1": "4 Pt (1 at 2.53, 1 at 2.54 and 2 at 2.69 Å), 5 Ga (1 at 2.80, 2 at 3.13 and 2 at 3.16 Å) and 1 Ca at 3.29 Å", "Ga2": "3 Pt (2 at 2.58 and 1 at 2.59 Å), 4 Ga (1 at 2.68, 1 at 2.71 and 2 at 3.10 Å) and 3 Ca (2 at 3.00 and 1 at 3.21 Å)", "Ga3": "4 Pt (1 at 2.59 and 3 at 2.61 Å), 5 Ga (1 at 2.71, 2 at 3.10 and 2 at 3.13 Å) and 3 Ca (2 at 3.06 and 1 at 3.21 Å)", "Ga4": "3 Pt (2 at 2.58 and 1 at 2.65 Å), 2 Ga at 2.68 and 2.80 Å and 3 Ca (2 at 3.00 and 1 at 3.18 Å)"}, "lowest_mixture_of_other_formulas": [{"formula": "Ca2Pt3Ga5", "space_group": "Ibam", "share_of_atoms": 0.536, "formation_energy_eV_per_atom": -0.875, "structure_is_by_analogy": true}, {"formula": "Ca2Pt3Ga9", "space_group": "Cmcm", "share_of_atoms": 0.25, "formation_energy_eV_per_atom": -0.697, "structure_is_by_analogy": true}, {"formula": "PtGa2", "space_group": "Fm-3m", "share_of_atoms": 0.214, "formation_energy_eV_per_atom": -0.63, "structure_is_from": "the Materials Project"}], "energy_above_that_mixture_meV_per_atom": 10}, "structure": {"cell": {"a": 17.002, "b": 4.325, "c": 6.666}, "sites": [["Ca", "4c", 0.1417, 0.25, 0.018], ["Pt", "4c", 0.2143, 0.25, 0.5285], ["Pt", "4c", 0.4648, 0.25, 0.7484], ["Ga", "4c", 0.0669, 0.25, 0.4734], ["Ga", "4c", 0.3116, 0.25, 0.2295], ["Ga", "4c", 0.3143, 0.25, 0.8224], ["Ga", "4c", 0.462, 0.25, 0.3512]], "relaxed_in": "r²SCAN", "before_relaxation": {"source": "a calculated one from the Alexandria database", "space_group": "Pnma", "cell": {"a": 17.32, "b": 4.354, "c": 6.689}, "sites": [["Ca", "4c", 0.1411, 0.25, 0.0172], ["Pt", "4c", 0.2159, 0.25, 0.5257], ["Pt", "4c", 0.4631, 0.25, 0.7511], ["Ga", "4c", 0.0692, 0.25, 0.4823], ["Ga", "4c", 0.313, 0.25, 0.2281], ["Ga", "4c", 0.3147, 0.25, 0.8189], ["Ga", "4c", 0.4624, 0.25, 0.3496]]}}, "notes_on_the_results": {"notes": ["The relaxed crystal is itself among the listed phases, one from Alexandria.", "No lower state came from starting with parallel or opposed spins."]}, "run_times": {"relaxation_and_ground_state": ["The learned potential PET-MAD, first guess at the structure, which DFT may not use (28 atoms): 15 s on 4 vCPUs (Intel Xeon).", "Our DFT code, r²SCAN single point (28 atoms, 24 k-points, spin-polarised): 60 s on 4 vCPUs (Intel Xeon).", "Our DFT code, r²SCAN single point, 12 runs: from 13 s (28 atoms, 80 k-points, light settings) to 88 s (28 atoms, 80 k-points, spin-polarised, light settings) on 16 vCPUs (Intel Xeon), summing to 7.9 min.", "Our DFT code, r²SCAN relaxation, 2 runs (28 atoms, 5 steps): 52 s (192 k-points) and 59 s (84 k-points) on 16 vCPUs (Intel Xeon).", "Our DFT code, r²SCAN single point with band energies (28 atoms, 100 k-points, bands at 120 k-points): 66 s on 16 vCPUs (Intel Xeon).", "Our DFT code, r²SCAN single point with density of states (28 atoms, 64 k-points, 512-point k-mesh for the density of states): 56 s on 16 vCPUs (Intel Xeon).", "Our DFT code, r²SCAN+SOC single point with density of states (28 atoms, 64 k-points, 512-point k-mesh for the density of states): 6.5 min on 16 vCPUs (Intel Xeon).", "Together these used 5.0 vCPU-hours."]}}